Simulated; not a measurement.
{"formula": "Y6Sn2BiSe3", "space_group": "C2/m", "property": "electric field gradients and quadrupole couplings", "method": {"name": "r²SCAN+rVV10", "program": "dft", "known_error": "In our tests on 74 crystals, 83 quadrupole couplings of various elements lay typically 10% from the measured ones, and within 25% four times in five, though small ones can be far off."}, "notes": ["The gradients are for atoms at rest. Vzz is the tensor's principal value of largest size. A coupling is the size of eQVzz/h, for the isotope's tabulated quadrupole moment Q (Stone, IAEA, INDC(NDS)-0833, 2021, and for Bi arXiv:2503.19488). A site's number counts its element's sites in the structure's order. The gradients are calculated with harder PAW data than usual, which can change the gradients at elements other than Bi by about a tenth.", "Spin–orbit coupling is left out, which can move the gradients at and beside Sn and Bi. In our tests it moved some heavy elements' by next to nothing, and Bi's in Bi₂Se₃ by over half."], "caution": "Some of these results are doubtful; see the notes after them.", "structure": {"cell": {"a": 18.509, "b": 4.254, "c": 8.491, "beta": 102.83}, "sites": [["Y", "4i", 0.1662, 0, 0.5858], ["Y", "4i", 0.1705, 0, 0.085], ["Y", "4i", 0.4991, 0, 0.7401], ["Sn", "4i", 0.3333, 0, 0.6665], ["Bi", "2a", 0, 0, 0], ["Se", "2c", 0, 0, 0.5], ["Se", "4i", 0.335, 0, 0.1661]], "relaxed_in": "r²SCAN+rVV10", "starting_structure": "a calculated one from the Alexandria database"}, "values": {"sites": {"Y1": {"Vzz_1e21_V_per_m2": 1.13, "asymmetry": 0.02}, "Y2": {"Vzz_1e21_V_per_m2": 1.73, "asymmetry": 0.56}, "Y3": {"Vzz_1e21_V_per_m2": -1.55, "asymmetry": 0.34}, "Sn": {"Vzz_1e21_V_per_m2": null}, "Bi": {"Vzz_1e21_V_per_m2": 4.95, "asymmetry": 0.15, "Vzz_axis": "at 54° to its shortest bond (to Y)", "isotope": "209Bi", "quadrupole_coupling_size_MHz": 50.5, "highest_NQR_line_MHz": 8.4}, "Se1": {"Vzz_1e21_V_per_m2": -4.26, "asymmetry": 0.09}, "Se2": {"Vzz_1e21_V_per_m2": -4.57, "asymmetry": 0.0}}}, "ground_state": {"method": "r²SCAN+rVV10", "program": "dft", "energy_above_hull_meV_per_atom": 32, "magnetic_order": "none"}, "notes_on_the_results": {"notes": ["In 10²¹ V/m², Vzz comes out as −0.46 (asymmetry 0.21) at Sn. That isn't given as a value, since it changes much with the k-points.", "At Bi, a coarser mesh of k-points changes the gradient by 8%.", "By Löwdin's projections, Bi's p orbital along the axis of Vzz holds 1.33 electrons, and the two across it 1.30 each on average. These counts move charge from anions to cations, so they compare only between sites with like neighbours, and to about 0.03 electron. In our tests an imbalance of under 0.2 electron followed the gradient poorly.", "At Y1, Y2, Y3, Se1 and Se2, a coarser mesh of k-points may change the gradient by up to a quarter, or by 0.04 × 10²¹ V/m² where it is small."]}, "run_times": {"this_property": ["r²SCAN+rVV10 single point with electric field gradients, 2 runs (12 atoms, 800 eV cutoff): 51 s (288 k-points) and 94 s (648 k-points) on 16 vCPUs (AMD EPYC).", "r²SCAN+rVV10 single point (12 atoms, 288 k-points): 26 s on 16 vCPUs (AMD EPYC).", "Together these used 46 vCPU-minutes."]}}